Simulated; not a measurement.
{"formula": "CuZnGaSe3", "space_group": "Cm", "property": "point defect", "of": {"defect": "F on Se's site", "site": ["Se", "2a", 0.4996, 0, 0.763]}, "method": {"name": "r²SCAN supercell at one k-point, searched from several starting structures in PBEsol, corrected for its size, and set against HSE06's band edges", "program": "VASP 6.6.1, with our DFT code for the band edges and the permittivity, and pydefect 0.10.1 for the correction", "known_error": "Twenty donors' levels were 0.15 eV from measured ones on average, but the seven deeper than 0.1 eV were 0.4 off and the worst 1.4; formation energies were 0.5 eV off for Schottky and Frenkel pairs, nearly all in halides, and a like calculation of neutral oxygen vacancies was 0.8 eV off."}, "notes": ["Charges from +1 to −1 were calculated, in a supercell of 48 atoms whose images lie 9.7 Å apart. There, at one mean-value k-point, away from Γ, VASP relaxed 14 defect structures with PBEsol, and then, with r²SCAN, the best at each charge that the defect held. A relaxation stops, often at its first step in the second functional, once it is predicted to gain under 4 meV more in the first or 8 meV in the second, and that gain is counted. One that runs out of steps may have up to 50 meV left. The size correction (after Kumagai and Oba) uses a static permittivity of 10.3 to 10.9 by axis, from our DFT code's perturbation theory with r²SCAN. That functional gives this crystal a direct gap of only 0.43 eV, so the permittivity is a rough one, from a coarse k-mesh that avoids the points of high symmetry. Of three sites it is on the one that is lowest at a charge of +1, by 0.23 and 0.26 eV in PBEsol. Its other charges were started only there, and on another site its levels may differ.", "F₂ is taken as no richer than at 1000 K and 1 bar, and all else is at 0 K.", "Only the nearest neighbours are listed, so longer bonds may be left out.", "The remaining notes are on the crystal's structure and ground state.", "r²SCAN puts Cu's and Ag's filled d levels too high, so such a compound's gap is typically 0.6 to 1.1 eV too narrow, and can close."], "structure": {"cell": {"a": 13.153, "b": 3.971, "c": 5.63, "beta": 115.33}, "sites": [["Cu", "2a", 0, 0, 0], ["Zn", "2a", 0.3358, 0, 0.3422], ["Ga", "2a", 0.6635, 0, 0.6838], ["Se", "2a", 0.1636, 0, 0.4212], ["Se", "2a", 0.4996, 0, 0.763], ["Se", "2a", 0.8347, 0, 0.0857]], "relaxed_in": "r²SCAN", "starting_structure": "a calculated one from the Materials Project"}, "values": {"host_band_gap_eV": 1.19, "stable_charges": [1, -1], "transition_levels": [{"charges": "+1/-1", "above_valence_band_eV": 0.94, "below_conduction_band_eV": 0.25}], "formation_energy_with_fermi_level_at_valence_band_top_eV": {"+1": 0.93, "-1": 2.82}, "formation_energy_with_fermi_level_in_mid_gap_eV": 1.53, "growth_for_these_energies": {"favours_the_defect": "most", "chemical_potentials_from_elements_at_0_K_eV": {"F": -3.7, "Se": -0.9}, "in_equilibrium_with": ["the phases into which the crystal would decompose, in its place", "elemental Cu", "solid ZnSe from the Materials Project", "solid CuGaSe₂ from the Materials Project", "solid GaF₃ from the Materials Project", "solid ZnGa₂Se₄ from the Materials Project"]}}, "ground_state": {"method": "r²SCAN", "program": "our DFT code", "energy_above_hull_meV_per_atom": 15, "magnetic_order": "none"}, "notes_on_the_results": {"notes": ["Aligned by the mean electrostatic potential, HSE06's valence-band top lies 0.56 eV below r²SCAN's, and its conduction-band bottom 0.20 eV above r²SCAN's, whose gap is 0.43 eV with the supercell's settings. Unless it is said below, a deep level stays put while those edges move, so its depth changes by that edge's shift.", "The level (+1/−1) takes more than one electron at once (negative U), and there the charge 0 lies 0.23 eV higher by a hydrogen-like estimate.", "At a charge of +1, it has 1 Ga at 1.90 Å and 1 Zn at 2.14 Å, where Se had 1 Ga at 2.38 Å, 2 Cu at 2.39 Å and 1 Zn at 2.43 Å (of which 2 Cu are now 3.47 Å away), and lies 0.8 Å off the site. At a charge of −1, it has 1 Zn at 1.97 Å, 1 Ga at 2.09 Å and 1 Cu at 2.58 Å, where Se had 1 Ga at 2.38 Å, 2 Cu at 2.39 Å and 1 Zn at 2.43 Å (of which 1 Cu is now 3.38 Å away), and lies 0.9 Å off the site, and one Ga atom has moved 1.4 Å towards the defect's site.", "These energies put the crystal 15 meV per atom above its competing phases of other formulas, which is within the functional's error, so it is taken as level with them, which narrows the chemical potentials' range or fixes them."]}, "run_times": {"this_property": ["Our DFT code, r²SCAN single point (6 atoms, 64 k-points): 9 s on 4 vCPUs (AMD EPYC).", "Our DFT code, HSE06 single point with band energies (6 atoms, 135 k-points, bands at 3 k-points): 2.0 min on 16 vCPUs (AMD EPYC).", "Our DFT code, r²SCAN single point with band energies (6 atoms, 135 k-points, bands at 4 k-points): 13 s on 4 vCPUs (AMD EPYC).", "Our DFT code, r²SCAN DFPT permittivity and Born charges with their ground state (6 atoms, 72 k-points): 1.7 min on 16 vCPUs (AMD EPYC).", "Our DFT code, r²SCAN DFPT Γ-point phonons with their ground state (6 atoms, 72 k-points): 6.8 min on 16 vCPUs (AMD EPYC).", "pydefect, finite-size charge corrections, 16 runs: 2 to 3 s each on 4 vCPUs, summing to 37 s.", "Its runs, timed or not, include those on the perfect crystal, and any on an element, but not those behind its hull of competing phases."]}}